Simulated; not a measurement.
{"formula": "Ag2AuF6", "space_group": "C2/c", "property": "Bader charges", "method": {"name": "r²SCAN, with Bader's analysis of the density", "program": "our DFT code", "known_error": "In our tests on over 100 crystals, our DFT code's and VASP's mean charges of an element differed by 0.01 e in the median, and by about 0.3 e at most, in perchlorates, where our DFT code's match a calculation with all the electrons."}, "notes": ["Sites are numbered by element in the order of the structure's list, and are given only where an element's atoms differ by 0.05 e or more.", "A Bader charge is not an oxidation state: in a salt it's usually smaller, and in an alloy it also counts how the atoms share the space.", "Our own script averages the atoms' charges, and gives any maximum of the density on a bond between two like atoms of a non-metal or metalloid to those atoms.", "Electrons between the atoms, as in an electride, count as an atom's unless the density has a maximum there.", "The values leave out spin–orbit coupling.", "The remaining notes are on the crystal's structure and ground state.", "Without a U, r²SCAN can turn an insulating oxide or halide with moments into a metal.", "r²SCAN can give a metal moments that are too large, or that the real one lacks, and can choose the wrong order."], "caution": "The crystal's structure or ground state is in some doubt; see the notes after the results.", "structure": {"cell": {"a": 9.197, "b": 14.345, "c": 4.325, "beta": 85.42}, "sites": [["Ag", "8f", 0.1447, 0.0963, 0.4823], ["Au", "4e", 0, 0.3527, 0.25], ["F", "8f", 0.1131, 0.2601, 0.4467], ["F", "8f", 0.1186, 0.4425, 0.4507], ["F", "8f", 0.1167, 0.0854, 0.9877]], "relaxed_in": "r²SCAN", "starting_structure": "a calculated one from the Alexandria database"}, "values": {"mean_charges_e": {"Ag": 1.08, "Au": 1.52, "F": -0.61}, "charges_of_unlike_sites_e": {"F1": -0.59, "F2": -0.57, "F3": -0.68}, "mean_basin_volumes_Å3": {"Ag": 17.1, "Au": 21.1, "F": 14.0}}, "ground_state": {"method": "r²SCAN", "program": "our DFT code", "energy_above_hull_meV_per_atom": 70, "magnetic_order": "antiferromagnetic", "kind_of_order_is_decided_in_this_method": false}, "notes_on_the_results": {"notes": ["The remaining notes are on the crystal's structure and ground state.", "The magnetic order is undecided, since the lowest states are too close to rank with confidence."]}, "run_times": {"this_property": ["Our DFT code, r²SCAN single point with Bader charges (18 atoms, 360 k-points, spin-polarised): 2.0 min on 16 vCPUs (AMD EPYC)."]}}